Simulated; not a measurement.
{"formula": "Ba4Ga6O12S", "space_group": "I-43m", "property": "refractive index and optical absorption", "method": {"name": "r²SCAN by independent particles, moved to HSE06's gap, without excitons, local fields, phonons or spin–orbit coupling", "program": "dft", "known_error": "In our tests on 54 crystals with direct gaps over 1.2 eV, it missed the refractive index measured below the gap by 3% on average, while Abbe numbers were about a quarter too high, and absorption near the edge was often only half the measured."}, "notes": ["The onsets share the error of HSE06's gap. In our tests on 31 oxides and halides of Zn, Cd, Ga, In, Ge, Sn or Sb, HSE06's gap was nearly always narrower than the measured one, by 0.55 eV on average.", "The remaining notes are on the crystal's structure and ground state.", "The gap in r²SCAN is typically 20 to 30% too narrow, by our tests."], "values": {"refractive_index_at_long_wavelengths": 1.73, "electronic_permittivity": 3.0, "refractive_index_at_589_nm": 1.77, "abbe_number": 28, "onset_of_direct_absorption_at_1_per_μm_eV": 3.7, "onset_above_band_gap_eV": 0.2, "onset_of_direct_absorption_at_10_per_μm_eV": 5.18, "direct_absorption_at_589_nm_per_μm": 0, "efficiency_of_an_ideal_solar_cell_0.5_μm_thick_by_direct_absorption_percent": 0.7}, "structure": {"cell": {"a": 9.729}, "sites": [["Ba", "8c", 0.1849, 0.1849, 0.1849], ["Ga", "12d", 0.25, 0.5, 0], ["O", "24g", 0.1577, 0.1577, 0.4543], ["S", "2a", 0, 0, 0]], "relaxed_in": "r²SCAN", "starting_structure": "a calculated one from the Open Quantum Materials Database"}, "ground_state": {"method": "r²SCAN", "program": "dft", "energy_above_hull_meV_per_atom": 40, "magnetic_order": "none"}, "notes_on_the_results": {"notes": ["Every transition is moved up by 0.74 eV, which makes the least direct gap 3.51 eV, as in HSE06. That is also its band gap.", "The transition across r²SCAN's least direct gap, at Γ, is weak: its Kane energy 2|p|²/m is 0.56 eV, as a mean over polarisations. That is summed over the 3 transitions within about 0.03 eV of the lowest. The first transition at that point whose mean Kane energy is 1 eV or more lies 1.29 eV higher.", "Up to 11 eV, the mean ε₂, smoothed, has peaks of 3.7 at 5.7 eV, 1.9 at 7.2 eV and 3.7 at 8.4 eV."]}, "run_times": {"this_property": ["HSE06 single point with band energies (23 atoms, 3×3×3 k-mesh, bands at 3 k-points): 61 s on 16 vCPUs (AMD EPYC).", "r²SCAN single point with independent-particle optics, 2 runs (23 atoms, 32 k-points): 18 s (1 k-point for the optics, 62 empty bands) and 14 min (109 empty bands) on 4 vCPUs (AMD EPYC).", "Together these used 74 vCPU-minutes."]}}